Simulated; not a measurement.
{"formula": "Ge8Te7Se", "space_group": "R3m", "property": "a calculation that gave no result", "of": {"calculation": "a search for hops corrected by DFT", "settings": {"ion": "Ge", "by": "vacancy", "directions": 1}}, "method": {"name": "a search for hops corrected by DFT, for the crystal as relaxed in r²SCAN+rVV10", "program": "UPET 0.3.1, and the DFT code"}, "caution": "The crystal's structure or ground state is in some doubt; see the notes after the results.", "structure": {"cell": {"a": 8.284, "c": 21.624}, "sites": [["Ge", "3a", 0, 0, 0], ["Ge", "3a", 0, 0, 0.4993], ["Ge", "9b", 0.1585, 0.8415, 0.8318], ["Ge", "9b", 0.1654, 0.8346, 0.334], ["Te", "3a", 0, 0, 0.2663], ["Te", "9b", 0.1665, 0.8335, 0.0991], ["Te", "9b", 0.1666, 0.8334, 0.5991], ["Se", "3a", 0, 0, 0.7716]], "relaxed_in": "r²SCAN+rVV10", "starting_structure": "an ordered model of a disordered alloy, made by putting other elements into a structure from the Materials Project or the Crystallography Open Database and relaxing it with the learned potential PET-OMat"}, "ground_state": {"method": "r²SCAN+rVV10", "program": "dft", "energy_above_hull_meV_per_atom": 37, "magnetic_order": "none"}, "notes_on_the_results": {"notes": ["No barrier is given for Ge by vacancies, since DFT didn't settle the saddle in 10 steps from the learned potential's structure. The search ran in the learned potential PET-OMat, in a supercell of 64 atoms that repeats every 12.0 Å, with the crystal's lattice held. The vacancy is made by removing Ge²⁺, against a uniform background charge. Ge has covalent bonds here, so a real vacancy may take a lower charge. As the potential relaxes it in this supercell, without DFT, the vacancy is lowest at Ge3. It is 0.03 eV higher at Ge4, 0.10 eV higher at Ge2 and 0.10 eV higher at Ge1. In r²SCAN+rVV10, Ge3 is the lowest, and Ge4 is 0.02 eV higher, Ge1 is 0.12 eV higher and Ge2 is 0.14 eV higher. Energies are counted from the vacancy's lowest form, and the potential's values, in the same supercell, are in brackets. Those values and all of the potential's other figures below come from structures that the potential relaxed and DFT didn't. The vacancy's hops calculated in r²SCAN+rVV10 are one from Ge3 to Ge3, of 3.94 Å along a, with its saddle at 1.06 eV (0.89); one from Ge4 to Ge4, of 4.17 Å along a, at 1.16 eV (0.97); one from Ge3 to Ge3, of 4.34 Å along a, at 1.34 eV (0.97); one from Ge4 to Ge4, of 4.11 Å along a, at 1.37 eV (1.07); one from Ge4 to Ge1, of 4.14 Å along a, at 1.85 eV (1.16). DFT's steps broke off before they had settled the saddle at 1.85 eV, so that energy is only the last step's, and is no result. For the lowest vacancy, DFT's energy is that of a structure which the potential relaxed and DFT didn't. The potential's own energies, on structures that it relaxed and DFT didn't, give 0.97 eV in this supercell. Taken as they stand, DFT's give a path in the ab plane at 1.34 eV. That figure comes from a run that broke down, so it is no result. Within one search, any second potential only recalculates the energies, with no atom moved, and its figures aren't given here.", "The remaining notes are on the crystal's structure and ground state.", "In r²SCAN+rVV10, a gap as narrow as this crystal's is often half the real one, or less."]}, "run_times": {"this_calculation": ["The learned potential PET-MAD, relaxations and nudged elastic bands for a vacancy's hops, then single points of the smaller cell in PET-OMat (63 atoms, at least 12 paths, minima and saddles relaxed again with 255 atoms): 22 min on 16 vCPUs (AMD EPYC).", "The learned potential PET-OMat, relaxations and nudged elastic bands for a vacancy's hops, then single points of the smaller cell in PET-MAD (63 atoms, at least 11 paths, minima and saddles relaxed again with 255 atoms): 18 min on 16 vCPUs (AMD EPYC).", "The learned potential PET-OMat, finite-difference Hessian to precondition DFT's steps, 9 runs (63 atoms): 34 to 47 s each on 4 vCPUs (AMD EPYC), summing to 6.2 min.", "r²SCAN+rVV10 single point, 27 runs (63 atoms, 4 k-points, charged cell): 17 to 31 s each on 16 vCPUs (AMD EPYC), summing to 9.9 min.", "r²SCAN+rVV10 single point, 4 runs (63 atoms, 4 k-points, charged cell): 33 to 45 s each on 4 vCPUs (AMD EPYC), summing to 2.6 min.", "Together these used 14 vCPU-hours."]}}